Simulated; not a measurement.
{"formula": "Ti4Mn3Cu", "space_group": "Pmmm", "property": "orbital make-up of the electronic states", "method": {"name": "r²SCAN, with Löwdin's projections of the states", "program": "our DFT code", "known_error": "In our tests on 61 crystals, our DFT code and VASP agreed within 0.05 eV on a centre and 1 point on a share nine times in ten, but another choice of orbitals often changes a share by 10 to 60% of itself, and typically moves a centre by 0.1 eV, or by 0.3 for an early metal's d and 0.7 for a metal's p."}, "notes": ["Our DFT code projects the states on free atoms' orbitals, made orthogonal by Löwdin's method, and our own script averages over energy, so counts and shares are approximate.", "A shell's centre is the mean energy of the middle 80% of its filled states, over all its element's atoms, and its marks are the means around their 10% and 90% points. Its count includes its share of the bonds, so a formally empty shell has one too.", "Energies are from the Fermi level, and states are counted down to −12 eV, or −17 for Ti 3d. A shell may have gaps between its marks, so its centre is a mean and needn't be a level. Weight in a distant band can pull a mark far out, and the centre too.", "Densities of states are of both spins, and are converged to about 5%, except beside narrow peaks and in dips. Those at the Fermi level are averaged over about 0.1 eV, so beside a steep edge they take in its tail.", "The rest of the states lies in shells that aren't named, such as most elements' outer s, or in no orbital, as between the atoms. Most metals' empty p shells aren't projected on, so their neighbours' counts and shares take in part of that weight.", "The remaining notes are on the crystal's structure and ground state.", "r²SCAN can give a metal moments that are too large, or that the real one lacks, and can choose the wrong order."], "values": {"filled_shells": {"Ti 3d": {"electrons_per_atom": 3.0, "centre_eV": -1.68, "lower_mark_eV": -3.7, "upper_mark_eV": -0.3}, "Mn 3d": {"electrons_per_atom": 5.8, "centre_eV": -2.17, "lower_mark_eV": -3.4, "upper_mark_eV": -0.6}, "Cu 3d": {"electrons_per_atom": 9.6, "centre_eV": -3.57, "lower_mark_eV": -4.1, "upper_mark_eV": -2.5}}, "states_at_the_fermi_level_per_eV_per_atom": 1.0, "mean_states_per_eV_per_atom_in_ranges_from_the_fermi_level": {"−1.5 to 0 eV": 0.99, "−0.3 to 0 eV": 1.07, "0 to 0.3 eV": 0.95, "0 to 1.5 eV": 0.93}, "shares_at_the_fermi_level_percent": {"Ti 3d": 45, "Mn 3d": 32, "Cu 3d": 2, "the rest": 21}, "states_at_the_fermi_level_per_eV_per_atom_of_its_element": {"Ti 3d": 0.91, "Mn 3d": 0.84, "Cu 3d": 0.18}}, "structure": {"cell": {"a": 3.038, "b": 4.372, "c": 8.729}, "sites": [["Ti", "1a", 0, 0, 0], ["Ti", "1c", 0, 0, 0.5], ["Ti", "2r", 0, 0.5, 0.2523], ["Mn", "1f", 0.5, 0.5, 0], ["Mn", "2s", 0.5, 0, 0.243], ["Cu", "1h", 0.5, 0.5, 0.5]], "relaxed_in": "r²SCAN", "starting_structure": "a calculated one from the Alexandria database"}, "ground_state": {"method": "r²SCAN", "program": "our DFT code", "energy_above_hull_meV_per_atom": 27, "magnetic_order": "ferrimagnetic"}, "notes_on_the_results": {"notes": ["Within 1.5 eV of the Fermi level the density of states, per eV and atom and averaged over about 0.1 eV, is highest (1.30) at −0.55 eV. Within 1.5 eV of the Fermi level it is lowest (0.65) at −1.30 eV.", "The remaining notes are on the crystal's structure and ground state.", "Another structure of this formula, one built by analogy with a form of Ti₄Re₃Cu, in space group P4/mmm, lies 18 meV per atom below the crystal."]}, "run_times": {"this_property": ["Our DFT code, r²SCAN single point with density of states (8 atoms, 384 k-points, 2,640-point k-mesh for the density of states, spin-polarised): 1.8 min on 16 vCPUs (Intel Xeon)."]}}